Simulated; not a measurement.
{"formula": "RbAgMnSe2", "space_group": "Cmme", "property": "magnetocrystalline anisotropy and orbital moments", "method": {"name": "r²SCAN with spin–orbit coupling, in the projected form, by second variation", "program": "dft", "known_error": "On insulators with first-row d³ or high-spin d⁵ ions in our tests, it missed the measured anisotropy by up to 0.35 meV per magnetic atom. On eight of those in the DFT code, second variation missed by up to 0.13 meV, which was half of that crystal's measured value, and gave the wrong sign for one with a tiny anisotropy. r²SCAN has no unique form for spins that can tilt. On 60 random magnets with small cells, in the DFT code but with older PAW data and coarser k-meshes, the spin–orbit part in its multicollinear form, which we trust less, differed from the projected form's by a median of 21%, and had the other sign for 6. In the projected form, second variation came within 10% of self-consistent runs for 56 of the 58 of those that had both."}, "notes": ["The anisotropy is for 0 K, and includes the dipolar energy. We haven't tested the orbital moments against measurements.", "The remaining notes are on the crystal's structure and ground state.", "Without a U, the gap in r²SCAN+rVV10 of a compound with moments on an open d shell can be several times too narrow.", "r²SCAN+rVV10 can choose the wrong magnetic order, or give one to a crystal that really has none."], "caution": "Some of these results are doubtful; see the notes after them.", "structure": {"cell": {"a": 5.983, "b": 14.194, "c": 6.275}, "sites": [["Rb", "4g", 0, 0.25, 0.2306], ["Ag", "4c", 0, 0, 0], ["Mn", "4b", 0.25, 0, 0.5], ["Se", "8m", 0, 0.1139, 0.7016]], "relaxed_in": "r²SCAN+rVV10", "starting_structure": "a calculated one from the Alexandria database"}, "values": {"anisotropy_constant_MJ_per_m3": 0.19, "anisotropy_energy_meV_per_magnetic_atom": 0.15, "easy_axis": "c", "hard_axis": "a", "direction_is_clear_of_the_known_error": false, "orbital_moments_μB": {"spins along c": {"Mn": 0.022}, "spins along b": {"Mn": 0.015}}}, "ground_state": {"method": "r²SCAN+rVV10", "program": "dft", "energy_above_hull_meV_per_atom": 10, "magnetic_order": "antiferromagnetic"}, "notes_on_the_results": {"notes": ["In the calculated order, spins are opposed in all of the Mn–Mn pairs at 2.99 Å. The real crystal's pattern can be another.", "Spin–orbit coupling is added to the collinear state by second variation. In r²SCAN the spin moments within atomic spheres are Mn ±4.15 μB. Without spin–orbit coupling, and on a rough k-mesh, the gap is about 2.2 eV.", "The easiest direction comes out as c. Spins along b cost 0.155 meV per magnetic atom more, and along a, the hardest, 0.376. The barrier between the first two is K = 0.186 MJ/m³. In our tests on insulators semilocal functionals have missed by as much as this K, so which direction is easiest is in some doubt.", "In meV per magnetic atom, the energy along b less that along c is made of +0.155 from spin–orbit coupling in second variation and +0.000 from the dipolar fields between the atoms (without a sample's shape). Half the change in each element's spin–orbit energy is Rb +0.000, Ag +0.011, Mn +0.101, Se +0.044. That splits what two elements cause together equally between them, and would add up to the first part if second order were exact.", "Orbital moments are means over a site's atoms, projected on orthogonalised (Löwdin) atomic orbitals, in second variation, and positive where parallel to the atom's spin.", "The dipolar part is summed over the spin density of the run without spin–orbit coupling. It leaves out each atom's field on itself, taking an atom to be all the points that lie nearest to it. With touching spheres as the atoms, it would be +0.004 meV per magnetic atom, in place of +0.000.", "In its projected form, r²SCAN sees the spin density only along the direction that is being tested, so a tilt of the spins away from that direction has no exchange field.", "The finest k-mesh has 192 points, with a smearing of 0.05 eV. The directions are compared by their free energies at that smearing. The PAW data and the cutoff, of 528 eV, are the defaults of the DFT code."]}, "run_times": {"this_property": ["r²SCAN single point (20 atoms, 24 k-points, spin-polarised): 16 s on 8 vCPUs (Intel Xeon).", "NumPy and SciPy, dipolar sum over the spin density: 14 s on 8 vCPUs (Intel Xeon).", "r²SCAN single point with force-theorem magnetic anisotropy, continued from the converged state, 2 runs (20 atoms, 24 k-points, spin-polarised): 63 s and 3.0 min (192-point k-mesh for the non-self-consistent bands) on 8 vCPUs (Intel Xeon).", "Together these used 36 vCPU-minutes."]}}